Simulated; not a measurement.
{"formula": "W4Fe3", "space_group": "P6/mmm", "property": "magnetic ground state among collinear orders", "method": {"name": "r²SCAN", "program": "dft", "known_error": "On metals of V to Ni other than oxides and halides in our tests, it told rightly whether a magnet has a net moment or is an antiferromagnet in 82 of 96, made strong magnets' net moments 14% too large on average, and gave moments to 13 of 22 that have no magnetic order. Its competing phases and elements may have used any of our builds. Put on one zero, their energies agreed within 0.13 meV per atom in nine of ten, but about one magnetic run in fifty ended in another state."}, "notes": ["The moments are spins alone, and a site's is that within a sphere whose radius is about 0.4 of its atom's shortest bond.", "A label such as W2 counts that element's sites, in the structure's order.", "The values with spin–orbit coupling rest on a further run, with no atom moved and the spins started along c. All the others leave it out.", "r²SCAN puts the magnetic metals Cr, Fe and Co too low in energy beside many of their compounds, so one that has been made can seem unstable, most of all where that element is among its competing phases.", "Plain r²SCAN's moments in the antiferromagnetic metals that we tested were about right where the measured ones are large, but 1 to 2 μB too high where those are about 2 μB or less. Plain r²SCAN also gives moments, small or large, to many metals that have no magnetic order."], "caution": "Some of these results are doubtful; see the notes after them.", "structure": {"cell": {"a": 4.766, "c": 4.914}, "sites": [["W", "2c", "1/3", "2/3", 0], ["W", "2e", 0, 0, 0.2457], ["Fe", "3g", 0.5, 0, 0.5]], "relaxed_in": "r²SCAN", "starting_structure": "a calculated one from the Alexandria database"}, "values": {"magnetic_order": "antiferromagnetic", "kind_of_order_is_decided_in_this_method": true, "net_moment_μB_per_formula_unit": 0.0, "site_moments_μB": {"W2": [0.05, -0.05], "Fe": [2.26, -2.26]}, "with_spin_orbit": {"sizes_of_spin_moments_μB": {"Fe": 2.23}}, "without_it_on_the_same_k_points": {"sizes_of_spin_moments_μB": {"Fe": 2.24}}, "list_of_orders": [{"order": "the ground state's order (spins opposed in none of the Fe–Fe pairs at 2.38 Å, none at 4.13 Å and all at 4.93 Å)", "energy_meV_per_magnetic_atom": -54}, {"order": "parallel spins", "energy_meV_per_magnetic_atom": 0}, {"order": "spins opposed in 1/3 of the Fe–Fe pairs at 2.38 Å, 2/3 at 4.13 Å and all at 4.93 Å", "energy_meV_per_magnetic_atom": 8.2}, {"order": "spins opposed in 1/3 of the Fe–Fe pairs at 2.38 Å, 2/3 at 4.13 Å and none at 4.93 Å", "energy_meV_per_magnetic_atom": 35}]}, "ground_state": {"method": "r²SCAN", "program": "dft", "energy_above_hull_meV_per_atom": 162}, "notes_on_the_results": {"notes": ["By their coarse meshes of k-points, the list's energies can be several meV off.", "Spins are parallel out to 4.77 Å, and opposed in all of the Fe–Fe pairs at 4.91 Å and in all at 5.46 Å. The spins form alternating (001) layers, 4.9 Å apart.", "This is the lowest state found from 14 collinear starts. The list's distances and energies, per Fe, are from rougher runs with fewer k-points, on the structure relaxed from parallel spins. With the two compared states relaxed and with the full k-points, this state lies 55 meV per Fe below parallel spins. The list leaves out further states, from +83 up.", "Spin–orbit coupling takes the ground state's density of states at the Fermi level from 0.93 to 0.65 per eV per atom. So large a change may come from a sharp peak, and is then unreliable."]}}